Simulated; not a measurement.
{"material": "amorphous Ho₀.₉Zr₀.₁O₁.₅₅ on 4H-SiC", "family": "amorphous insulators on GaN and silicon carbide", "design": {"channel": "4H-SiC", "host": "Ho", "guest": "Zr", "share": 0.1, "nitrogen": 0}, "what": "one periodic stack of amorphous Ho₀.₉Zr₀.₁O₁.₅₅ and 4H-SiC(0001), with two interfaces", "formula": "Ho32Zr4C120H24O68Si120", "method": "Quenched from the melt with the learned potential PET-MAD, and partly relaxed in r²SCAN (our DFT code) with the channel's inner planes held. The barriers use this stack's line-up, HSE06 edges for the channel, and dielectric-dependent PBE0 edges for the vibrating glass. The channel is two mirrored halves, whose backs are capped with hydrogen and face each other across a gap.", "check_against_measurements": {"summary": "Barriers for holes were compared with 18 photoemission values from three groups, mostly of simple oxides on GaN. A change of insulator within one group's values was 0.63 eV off, against 1.03 eV for predicting no change, but among the metal oxides alone it was hardly better than predicting no change. Barriers for electrons failed the same check (1.6 eV off, no better than no change), and oxynitrides, the interface's own dipole and the other properties are unchecked.", "properties": {"barrier for holes": {"bar": "missed, with an error in a change of 0.63 eV, where 0.5 was allowed and predicting no change gives 1.03", "least_change_taken_as_resolved": "0.65 eV"}}, "failed": {"barrier for electrons": "an error in a change of 1.63 eV, against a bar of 0.50 and 1.60 for predicting no change"}}, "known_limit": "Against 12 measured cases on GaN and SiC, ten of this method's conduction edges were within about 0.8 eV, as often high as low. MgO's was about 3 eV too low, and that of an oxide of Al and Ti 1.5 eV too high. So a change in the barrier for electrons between insulators was no better than predicting none. Where our DFT code holds a lanthanide's 4f shell in the core, it uses pslibrary's PAW files with an added f projector. That projector was set by agreement with VASP, so a repeat in VASP isn't wholly independent.", "caveats": ["The learned potential treated Ho as Y. DFT has Ho with its 4f shell in the core, so the edges leave out any 4f levels.", "By our own rule, a cell is partly crystallised if its cations' strongest Bragg peak is over half a perfect crystal's. Glassy ones have 0.15 to 0.4 of it, and some lie between.", "The hybrid's gaps of these glasses can miss those of real films by about 2 eV either way. Silica's is 9.9 eV against a measured 8.9 (Afanas'ev and Stesmans, 2000), and MgO's barriers on GaN are 2.3 eV for holes and 0.1 for electrons, against a measured 1.2 and 2.8 (Supardan and colleagues, 2019)."], "quench_ps": 13.8, "partly_crystallised": false, "strongest_bragg_peak_of_the_cations": 0.497, "barriers_ev": {"electrons": -0.149, "holes": 2.732}, "r2scan_gap_at_one_k_point_ev": 2.292, "largest_force_left_ev_angstrom": 0.108, "structure_from_learned_potential": {"lattice_angstrom": [[9.228, 5.328, 0.0], [-9.228, 5.328, 0.0], [0.0, 0.0, 45.224]], "sites_fractional": [["Si", 0.0004, 0.5018, 0.6061], ["Si", 0.1602, 0.833, 0.6076], ["Si", 0.9918, 0.9982, 0.6072], ["Si", 0.1703, 0.3414, 0.6062], ["Si", 0.3301, 0.6761, 0.6057], ["Si", 0.3303, 0.1668, 0.6082], ["Si", 0.4959, 0.4992, 0.6057], ["Si", 0.6545, 0.8273, 0.6049], ["Si", 0.5023, 0.0036, 0.6045], ["Si", 0.6654, 0.3343, 0.6067], ["Si", 0.8277, 0.666, 0.607], ["Si", 0.8391, 0.1715, 0.605], ["C", 0.1622, 0.6699, 0.592], ["C", 0.3298, 0.0002, 0.5936], ["C", 0.1638, 0.1678, 0.5939], ["C", 0.3336, 0.5074, 0.5921], ["C", 0.4957, 0.836, 0.5905], ["C", 0.4967, 0.3314, 0.5927], ["C", 0.6633, 0.6645, 0.5917], ["C", 0.8273, 0.998, 0.5925], ["C", 0.6698, 0.1708, 0.5919], ["C", 0.8321, 0.5011, 0.593], ["C", 0.9959, 0.8336, 0.593], ["C", 0.0033, 0.3378, 0.5914], ["Si", 0.1658, 0.6674, 0.5504], ["Si", 0.3321, 0.9999, 0.5509], ["Si", 0.1663, 0.1668, 0.5511], ["Si", 0.3334, 0.5015, 0.5504], ["Si", 0.4992, 0.8336, 0.5496], ["Si", 0.4992, 0.3325, 0.5507], ["Si", 0.6663, 0.666, 0.5503], ["Si", 0.8323, 0.9994, 0.5505], ["Si", 0.6674, 0.1676, 0.5502], ["Si", 0.833, 0.5002, 0.5508], ["Si", 0.9993, 0.8332, 0.5509], ["Si", 0.0009, 0.3344, 0.5501], ["C", 0.1667, 0.5, 0.5365], ["C", 0.3333, 0.8333, 0.5365], ["C", 0.1667, 1.0, 0.5365], ["C", 0.3333, 0.3333, 0.5365], ["C", 0.5, 0.6667, 0.5365], ["C", 0.5, 0.1667, 0.5365], ["C", 0.6667, 0.5, 0.5365], ["C", 0.8333, 0.8333, 0.5365], ["C", 0.6667, 1.0, 0.5365], ["C", 0.8333, 0.3333, 0.5365], ["C", 0.0, 0.6667, 0.5365], ["C", 0.0, 0.1667, 0.5365], ["Si", 0.1667, 0.5, 0.4946], ["Si", 0.3333, 0.8333, 0.4946], ["Si", 0.1667, 1.0, 0.4946], ["Si", 0.3333, 0.3333, 0.4946], ["Si", 0.5, 0.6667, 0.4946], ["Si", 0.5, 0.1667, 0.4946], ["Si", 0.6667, 0.5, 0.4946], ["Si", 0.8333, 0.8333, 0.4946], ["Si", 0.6667, 1.0, 0.4946], ["Si", 0.8333, 0.3333, 0.4946], ["Si", 0.0, 0.6667, 0.4946], ["Si", 0.0, 0.1667, 0.4946], ["C", 0.1667, 0.6667, 0.4807], ["C", 0.3333, 0.0, 0.4807], ["C", 0.1667, 0.1667, 0.4807], ["C", 0.3333, 0.5, 0.4807], ["C", 0.5, 0.8333, 0.4807], ["C", 0.5, 0.3333, 0.4807], ["C", 0.6667, 0.6667, 0.4807], ["C", 0.8333, 0.0, 0.4807], ["C", 0.6667, 0.1667, 0.4807], ["C", 0.8333, 0.5, 0.4807], ["C", 0.0, 0.8333, 0.4807], ["C", 0.0, 0.3333, 0.4807], ["Si", 0.1667, 0.6667, 0.4389], ["Si", 0.3333, 0.0, 0.4389], ["Si", 0.1667, 0.1667, 0.4389], ["Si", 0.3333, 0.5, 0.4389], ["Si", 0.5, 0.8333, 0.4389], ["Si", 0.5, 0.3333, 0.4389], ["Si", 0.6667, 0.6667, 0.4389], ["Si", 0.8333, 0.0, 0.4389], ["Si", 0.6667, 0.1667, 0.4389], ["Si", 0.8333, 0.5, 0.4389], ["Si", 0.0, 0.8333, 0.4389], ["Si", 0.0, 0.3333, 0.4389], ["C", 1.0, 0.5, 0.4251], ["C", 0.1667, 0.8333, 0.4251], ["C", 0.0, 0.0, 0.4251], ["C", 0.1667, 0.3333, 0.4251], ["C", 0.3333, 0.6667, 0.4251], ["C", 0.3333, 0.1667, 0.4251], ["C", 0.5, 0.5, 0.4251], ["C", 0.6667, 0.8333, 0.4251], ["C", 0.5, 1.0, 0.4251], ["C", 0.6667, 0.3333, 0.4251], ["C", 0.8333, 0.6667, 0.4251], ["C", 0.8333, 0.1667, 0.4251], ["Si", 1.0, 0.5, 0.3833], ["Si", 0.1667, 0.8333, 0.3833], ["Si", 0.0, 0.0, 0.3833], ["Si", 0.1667, 0.3333, 0.3833], ["Si", 0.3333, 0.6667, 0.3833], ["Si", 0.3333, 0.1667, 0.3833], ["Si", 0.5, 0.5, 0.3833], ["Si", 0.6667, 0.8333, 0.3833], ["Si", 0.5, 1.0, 0.3833], ["Si", 0.6667, 0.3333, 0.3833], ["Si", 0.8333, 0.6667, 0.3833], ["Si", 0.8333, 0.1667, 0.3833], ["C", 0.1667, 0.6667, 0.3693], ["C", 0.3333, 0.0, 0.3693], ["C", 0.1667, 0.1667, 0.3693], ["C", 0.3333, 0.5, 0.3693], ["C", 0.5, 0.8333, 0.3693], ["C", 0.5, 0.3333, 0.3693], ["C", 0.6667, 0.6667, 0.3693], ["C", 0.8333, 0.0, 0.3693], ["C", 0.6667, 0.1667, 0.3693], ["C", 0.8333, 0.5, 0.3693], ["C", 0.0, 0.8333, 0.3693], ["C", 0.0, 0.3333, 0.3693], ["H", 0.1667, 0.6667, 0.3457], ["H", 0.3333, 0.0, 0.3457], ["H", 0.1667, 0.1667, 0.3457], ["H", 0.3333, 0.5, 0.3457], ["H", 0.5, 0.8333, 0.3457], ["H", 0.5, 0.3333, 0.3457], ["H", 0.6667, 0.6667, 0.3457], ["H", 0.8333, 0.0, 0.3457], ["H", 0.6667, 0.1667, 0.3457], ["H", 0.8333, 0.5, 0.3457], ["H", 0.0, 0.8333, 0.3457], ["H", 0.0, 0.3333, 0.3457], ["Si", 0.0058, 0.5027, 0.0011], ["Si", 0.1676, 0.8341, 0.0006], ["Si", 0.0029, 0.0033, 0.0002], ["Si", 0.1706, 0.336, 0.9994], ["Si", 0.3384, 0.668, 0.0008], ["Si", 0.3353, 0.1689, 0.0006], ["Si", 0.502, 0.5015, 0.0003], ["Si", 0.6732, 0.8358, 0.9984], ["Si", 0.5015, 0.9991, 0.9987], ["Si", 0.6649, 0.3333, 0.0005], ["Si", 0.8352, 0.664, 0.9995], ["Si", 0.835, 0.1722, 0.9989], ["C", 0.1713, 0.6698, 0.0143], ["C", 0.335, 0.0009, 0.0136], ["C", 0.1689, 0.1686, 0.0139], ["C", 0.3358, 0.5009, 0.0141], ["C", 0.5053, 0.8351, 0.0133], ["C", 0.5006, 0.335, 0.0144], ["C", 0.6698, 0.6677, 0.0133], ["C", 0.8359, 0.004, 0.013], ["C", 0.6667, 0.167, 0.0132], ["C", 0.8351, 0.4987, 0.014], ["C", 0.0004, 0.8341, 0.0135], ["C", 0.0032, 0.3348, 0.0139], ["Si", 0.1676, 0.6674, 0.0559], ["Si", 0.3337, 0.0001, 0.0555], ["Si", 0.1669, 0.167, 0.0556], ["Si", 0.3336, 0.5, 0.0558], ["Si", 0.5013, 0.8339, 0.0552], ["Si", 0.5, 0.3337, 0.0559], ["Si", 0.6672, 0.667, 0.0553], ["Si", 0.8335, 0.0008, 0.0552], ["Si", 0.6667, 0.1665, 0.0553], ["Si", 0.8334, 0.4996, 0.0557], ["Si", 0.9998, 0.8335, 0.0555], ["Si", 0.0004, 0.3332, 0.0556], ["C", 0.1667, 0.5, 0.0695], ["C", 0.3333, 0.8333, 0.0695], ["C", 0.1667, 1.0, 0.0695], ["C", 0.3333, 0.3333, 0.0695], ["C", 0.5, 0.6667, 0.0695], ["C", 0.5, 0.1667, 0.0695], ["C", 0.6667, 0.5, 0.0695], ["C", 0.8333, 0.8333, 0.0695], ["C", 0.6667, 1.0, 0.0695], ["C", 0.8333, 0.3333, 0.0695], ["C", 0.0, 0.6667, 0.0695], ["C", 0.0, 0.1667, 0.0695], ["Si", 0.1667, 0.5, 0.1114], ["Si", 0.3333, 0.8333, 0.1114], ["Si", 0.1667, 1.0, 0.1114], ["Si", 0.3333, 0.3333, 0.1114], ["Si", 0.5, 0.6667, 0.1114], ["Si", 0.5, 0.1667, 0.1114], ["Si", 0.6667, 0.5, 0.1114], ["Si", 0.8333, 0.8333, 0.1114], ["Si", 0.6667, 1.0, 0.1114], ["Si", 0.8333, 0.3333, 0.1114], ["Si", 0.0, 0.6667, 0.1114], ["Si", 0.0, 0.1667, 0.1114], ["C", 0.1667, 0.6667, 0.1253], ["C", 0.3333, 0.0, 0.1253], ["C", 0.1667, 0.1667, 0.1253], ["C", 0.3333, 0.5, 0.1253], ["C", 0.5, 0.8333, 0.1253], ["C", 0.5, 0.3333, 0.1253], ["C", 0.6667, 0.6667, 0.1253], ["C", 0.8333, 0.0, 0.1253], ["C", 0.6667, 0.1667, 0.1253], ["C", 0.8333, 0.5, 0.1253], ["C", 0.0, 0.8333, 0.1253], ["C", 0.0, 0.3333, 0.1253], ["Si", 0.1667, 0.6667, 0.167], ["Si", 0.3333, 0.0, 0.167], ["Si", 0.1667, 0.1667, 0.167], ["Si", 0.3333, 0.5, 0.167], ["Si", 0.5, 0.8333, 0.167], ["Si", 0.5, 0.3333, 0.167], ["Si", 0.6667, 0.6667, 0.167], ["Si", 0.8333, 0.0, 0.167], ["Si", 0.6667, 0.1667, 0.167], ["Si", 0.8333, 0.5, 0.167], ["Si", 0.0, 0.8333, 0.167], ["Si", 0.0, 0.3333, 0.167], ["C", 1.0, 0.5, 0.1808], ["C", 0.1667, 0.8333, 0.1808], ["C", 0.0, 0.0, 0.1808], ["C", 0.1667, 0.3333, 0.1808], ["C", 0.3333, 0.6667, 0.1808], ["C", 0.3333, 0.1667, 0.1808], ["C", 0.5, 0.5, 0.1808], ["C", 0.6667, 0.8333, 0.1808], ["C", 0.5, 1.0, 0.1808], ["C", 0.6667, 0.3333, 0.1808], ["C", 0.8333, 0.6667, 0.1808], ["C", 0.8333, 0.1667, 0.1808], ["Si", 1.0, 0.5, 0.2227], ["Si", 0.1667, 0.8333, 0.2227], ["Si", 0.0, 0.0, 0.2227], ["Si", 0.1667, 0.3333, 0.2227], ["Si", 0.3333, 0.6667, 0.2227], ["Si", 0.3333, 0.1667, 0.2227], ["Si", 0.5, 0.5, 0.2227], ["Si", 0.6667, 0.8333, 0.2227], ["Si", 0.5, 1.0, 0.2227], ["Si", 0.6667, 0.3333, 0.2227], ["Si", 0.8333, 0.6667, 0.2227], ["Si", 0.8333, 0.1667, 0.2227], ["C", 0.1667, 0.6667, 0.2366], ["C", 0.3333, 0.0, 0.2366], ["C", 0.1667, 0.1667, 0.2366], ["C", 0.3333, 0.5, 0.2366], ["C", 0.5, 0.8333, 0.2366], ["C", 0.5, 0.3333, 0.2366], ["C", 0.6667, 0.6667, 0.2366], ["C", 0.8333, 0.0, 0.2366], ["C", 0.6667, 0.1667, 0.2366], ["C", 0.8333, 0.5, 0.2366], ["C", 0.0, 0.8333, 0.2366], ["C", 0.0, 0.3333, 0.2366], ["H", 0.1667, 0.6667, 0.2603], ["H", 0.3333, 0.0, 0.2603], ["H", 0.1667, 0.1667, 0.2603], ["H", 0.3333, 0.5, 0.2603], ["H", 0.5, 0.8333, 0.2603], ["H", 0.5, 0.3333, 0.2603], ["H", 0.6667, 0.6667, 0.2603], ["H", 0.8333, 0.0, 0.2603], ["H", 0.6667, 0.1667, 0.2603], ["H", 0.8333, 0.5, 0.2603], ["H", 0.0, 0.8333, 0.2603], ["H", 0.0, 0.3333, 0.2603], ["O", 0.0121, 0.629, 0.7269], ["O", 0.8407, 0.1873, 0.9626], ["Ho", 0.9611, 0.8308, 0.9315], ["Ho", 0.1662, 0.2924, 0.736], ["Ho", 0.6237, 0.9517, 0.7358], ["O", 0.908, 0.2411, 0.8543], ["O", 0.1799, 0.4858, 0.7008], ["Ho", 0.0134, 0.8351, 0.7392], ["O", 0.3267, 0.6994, 0.6416], ["O", 0.6551, 0.3373, 0.9641], ["O", 0.8614, 0.4322, 0.7877], ["O", 0.9491, 0.007, 0.9006], ["O", 0.7902, 0.1774, 0.7526], ["O", 0.419, 0.9354, 0.7551], ["O", 0.7142, 0.9893, 0.6933], ["O", 0.3264, 0.1646, 0.6454], ["Ho", 0.6898, 0.1583, 0.6706], ["O", 0.171, 0.3314, 0.9633], ["O", 0.8473, 0.626, 0.9065], ["O", 0.5395, 0.5319, 0.7942], ["Ho", 0.3377, 0.0095, 0.9364], ["O", 0.0345, 0.4564, 0.9071], ["O", 0.9129, 0.7648, 0.7841], ["Ho", 0.5489, 0.5561, 0.7427], ["O", 0.4223, 0.9908, 0.857], ["O", 0.3405, 0.1702, 0.9], ["O", 0.4851, 0.7679, 0.8158], ["Zr", 0.059, 0.4734, 0.8639], ["O", 0.6739, 0.9771, 0.8698], ["O", 0.6128, 0.379, 0.7469], ["Ho", 0.4023, 0.9602, 0.8023], ["Zr", 0.8755, 0.0351, 0.8604], ["O", 0.2223, 0.9338, 0.7079], ["Ho", 0.5091, 0.3485, 0.6741], ["Zr", 0.7251, 0.5457, 0.8706], ["Ho", 0.0173, 0.6596, 0.809], ["Ho", 0.8234, 0.3961, 0.739], ["O", 0.1755, 0.6828, 0.8527], ["O", 0.0188, 0.5133, 0.965], ["O", 0.5572, 0.3619, 0.8469], ["O", 0.2438, 0.4621, 0.85], ["O", 0.5127, 0.1428, 0.6969], ["O", 0.6204, 0.7983, 0.6398], ["O", 0.1823, 0.3627, 0.6426], ["Ho", 0.8374, 0.4475, 0.9346], ["O", 0.1576, 0.8459, 0.9084], ["O", 0.8798, 0.4993, 0.8501], ["Ho", 0.8696, 0.225, 0.7972], ["O", 0.4813, 0.485, 0.6416], ["O", 0.164, 0.8326, 0.9637], ["O", 0.0095, 0.5041, 0.6425], ["Ho", 0.1882, 0.6617, 0.9329], ["O", 0.6805, 0.8315, 0.9623], ["Ho", 0.1368, 0.0584, 0.6782], ["Ho", 0.7108, 0.7684, 0.8028], ["O", 0.9447, 0.8298, 0.6953], ["O", 0.4132, 0.7752, 0.7031], ["O", 0.1122, 0.2896, 0.7866], ["Ho", 0.4983, 0.344, 0.9315], ["O", 0.3841, 0.159, 0.7883], ["Zr", 0.0294, 0.3415, 0.6723], ["O", 0.491, 0.9929, 0.9628], ["O", 0.3399, 0.2831, 0.71], ["O", 0.3318, 0.5252, 0.7511], ["Ho", 0.6476, 0.1837, 0.862], ["O", 0.6374, 0.1607, 0.8137], ["O", 0.1992, 0.6585, 0.7859], ["O", 0.8224, 0.6643, 0.6435], ["O", 0.4992, 0.5008, 0.9637], ["O", 0.8423, 0.6546, 0.9634], ["Ho", 0.2071, 0.9584, 0.8652], ["O", 0.5156, 0.011, 0.6403], ["O", 0.0395, 0.1859, 0.6959], ["O", 0.5224, 0.5084, 0.8976], ["Ho", 0.3822, 0.1239, 0.7371], ["O", 0.866, 0.1911, 0.6409], ["Ho", 0.5162, 0.6743, 0.9348], ["Ho", 0.9687, 0.6435, 0.6733], ["O", 0.5863, 0.5966, 0.6951], ["O", 0.3785, 0.716, 0.9063], ["Ho", 0.0002, 0.1801, 0.9372], ["Ho", 0.3148, 0.5402, 0.8002], ["Ho", 0.2438, 0.6747, 0.7369], ["O", 0.3425, 0.6636, 0.9645], ["O", 0.9753, 0.9876, 0.6433], ["Ho", 0.3923, 0.5922, 0.6726], ["O", 0.8771, 0.0112, 0.8153], ["O", 0.3409, 0.1734, 0.9641], ["O", 0.0059, 0.0089, 0.9634], ["O", 0.175, 0.9038, 0.8171], ["Ho", 0.3494, 0.331, 0.8652], ["Ho", 0.3539, 0.8994, 0.6735], ["Ho", 0.4313, 0.7893, 0.8615], ["O", 0.6684, 0.3262, 0.9011], ["Ho", 0.5982, 0.3491, 0.7979], ["O", 0.6603, 0.3286, 0.643], ["Ho", 0.1241, 0.0778, 0.7998], ["Ho", 0.7638, 0.8295, 0.6741], ["O", 0.1383, 0.07, 0.7504], ["O", 0.1559, 0.1278, 0.8485], ["O", 0.8645, 0.3673, 0.6919], ["O", 0.1511, 0.8288, 0.645], ["O", 0.67, 0.7898, 0.7545], ["O", 0.7665, 0.726, 0.8497]]}, "structure_after_r2scan": {"lattice_angstrom": [[9.228, 5.328, 0.0], [-9.228, 5.328, 0.0], [0.0, 0.0, 45.224]], "sites_fractional": [["Si", 0.0005, 0.498, 0.6064], ["Si", 0.1609, 0.8302, 0.6078], ["Si", 0.9903, 0.9937, 0.6071], ["Si", 0.1702, 0.3387, 0.606], ["Si", 0.331, 0.6727, 0.6059], ["Si", 0.3293, 0.1639, 0.6082], ["Si", 0.4965, 0.4964, 0.6059], ["Si", 0.6558, 0.8254, 0.6053], ["Si", 0.5025, 0.0004, 0.6048], ["Si", 0.6656, 0.3308, 0.6072], ["Si", 0.8285, 0.6629, 0.6071], ["Si", 0.8387, 0.1679, 0.6052], ["C", 0.1628, 0.6669, 0.5925], ["C", 0.3302, 0.998, 0.5939], ["C", 0.1629, 0.1648, 0.5942], ["C", 0.3342, 0.5046, 0.5922], ["C", 0.4964, 0.8334, 0.5907], ["C", 0.4969, 0.3289, 0.5931], ["C", 0.6641, 0.6624, 0.5921], ["C", 0.8275, 0.9957, 0.5925], ["C", 0.6696, 0.168, 0.5923], ["C", 0.8321, 0.4979, 0.5933], ["C", 0.9965, 0.8308, 0.5931], ["C", 0.0028, 0.3346, 0.5916], ["Si", 0.1658, 0.6669, 0.5506], ["Si", 0.3321, 0.9994, 0.551], ["Si", 0.166, 0.1662, 0.5512], ["Si", 0.3336, 0.5013, 0.5504], ["Si", 0.4992, 0.8331, 0.5498], ["Si", 0.4993, 0.3321, 0.5509], ["Si", 0.6664, 0.6656, 0.5504], ["Si", 0.8321, 0.999, 0.5505], ["Si", 0.6675, 0.1672, 0.5504], ["Si", 0.833, 0.4995, 0.5509], ["Si", 0.9994, 0.8326, 0.5509], ["Si", 0.0007, 0.3339, 0.5502], ["C", 0.1667, 0.5, 0.5365], ["C", 0.3333, 0.8333, 0.5365], ["C", 0.1667, 1.0, 0.5365], ["C", 0.3333, 0.3333, 0.5365], ["C", 0.5, 0.6667, 0.5365], ["C", 0.5, 0.1667, 0.5365], ["C", 0.6667, 0.5, 0.5365], ["C", 0.8333, 0.8333, 0.5365], ["C", 0.6667, 1.0, 0.5365], ["C", 0.8333, 0.3333, 0.5365], ["C", 0.0, 0.6667, 0.5365], ["C", 0.0, 0.1667, 0.5365], ["Si", 0.1667, 0.5, 0.4946], ["Si", 0.3333, 0.8333, 0.4946], ["Si", 0.1667, 1.0, 0.4946], ["Si", 0.3333, 0.3333, 0.4946], ["Si", 0.5, 0.6667, 0.4946], ["Si", 0.5, 0.1667, 0.4946], ["Si", 0.6667, 0.5, 0.4946], ["Si", 0.8333, 0.8333, 0.4946], ["Si", 0.6667, 1.0, 0.4946], ["Si", 0.8333, 0.3333, 0.4946], ["Si", 0.0, 0.6667, 0.4946], ["Si", 0.0, 0.1667, 0.4946], ["C", 0.1667, 0.6667, 0.4807], ["C", 0.3333, 0.0, 0.4807], ["C", 0.1667, 0.1667, 0.4807], ["C", 0.3333, 0.5, 0.4807], ["C", 0.5, 0.8333, 0.4807], ["C", 0.5, 0.3333, 0.4807], ["C", 0.6667, 0.6667, 0.4807], ["C", 0.8333, 0.0, 0.4807], ["C", 0.6667, 0.1667, 0.4807], ["C", 0.8333, 0.5, 0.4807], ["C", 0.0, 0.8333, 0.4807], ["C", 0.0, 0.3333, 0.4807], ["Si", 0.1667, 0.6667, 0.4389], ["Si", 0.3333, 0.0, 0.4389], ["Si", 0.1667, 0.1667, 0.4389], ["Si", 0.3333, 0.5, 0.4389], ["Si", 0.5, 0.8333, 0.4389], ["Si", 0.5, 0.3333, 0.4389], ["Si", 0.6667, 0.6667, 0.4389], ["Si", 0.8333, 0.0, 0.4389], ["Si", 0.6667, 0.1667, 0.4389], ["Si", 0.8333, 0.5, 0.4389], ["Si", 0.0, 0.8333, 0.4389], ["Si", 0.0, 0.3333, 0.4389], ["C", 1.0, 0.5, 0.4251], ["C", 0.1667, 0.8333, 0.4251], ["C", 0.0, 0.0, 0.4251], ["C", 0.1667, 0.3333, 0.4251], ["C", 0.3333, 0.6667, 0.4251], ["C", 0.3333, 0.1667, 0.4251], ["C", 0.5, 0.5, 0.4251], ["C", 0.6667, 0.8333, 0.4251], ["C", 0.5, 1.0, 0.4251], ["C", 0.6667, 0.3333, 0.4251], ["C", 0.8333, 0.6667, 0.4251], ["C", 0.8333, 0.1667, 0.4251], ["Si", 1.0, 0.5, 0.3833], ["Si", 0.1667, 0.8333, 0.3833], ["Si", 0.0, 0.0, 0.3833], ["Si", 0.1667, 0.3333, 0.3833], ["Si", 0.3333, 0.6667, 0.3833], ["Si", 0.3333, 0.1667, 0.3833], ["Si", 0.5, 0.5, 0.3833], ["Si", 0.6667, 0.8333, 0.3833], ["Si", 0.5, 1.0, 0.3833], ["Si", 0.6667, 0.3333, 0.3833], ["Si", 0.8333, 0.6667, 0.3833], ["Si", 0.8333, 0.1667, 0.3833], ["C", 0.1667, 0.6667, 0.3693], ["C", 0.3333, 0.0, 0.3693], ["C", 0.1667, 0.1667, 0.3693], ["C", 0.3333, 0.5, 0.3693], ["C", 0.5, 0.8333, 0.3693], ["C", 0.5, 0.3333, 0.3693], ["C", 0.6667, 0.6667, 0.3693], ["C", 0.8333, 0.0, 0.3693], ["C", 0.6667, 0.1667, 0.3693], ["C", 0.8333, 0.5, 0.3693], ["C", 0.0, 0.8333, 0.3693], ["C", 0.0, 0.3333, 0.3693], ["H", 0.1667, 0.6667, 0.3457], ["H", 0.3333, 0.0, 0.3457], ["H", 0.1667, 0.1667, 0.3457], ["H", 0.3333, 0.5, 0.3457], ["H", 0.5, 0.8333, 0.3457], ["H", 0.5, 0.3333, 0.3457], ["H", 0.6667, 0.6667, 0.3457], ["H", 0.8333, 0.0, 0.3457], ["H", 0.6667, 0.1667, 0.3457], ["H", 0.8333, 0.5, 0.3457], ["H", 0.0, 0.8333, 0.3457], ["H", 0.0, 0.3333, 0.3457], ["Si", 0.0037, 0.5037, 0.0003], ["Si", 0.1654, 0.8321, 0.0003], ["Si", 0.0025, 0.9994, 0.9997], ["Si", 0.1695, 0.3342, 0.999], ["Si", 0.3362, 0.6673, 0.0002], ["Si", 0.3356, 0.1687, 0.0001], ["Si", 0.5009, 0.5, 0.0002], ["Si", 0.6691, 0.8349, 0.9985], ["Si", 0.5016, 0.9992, 0.9984], ["Si", 0.6681, 0.3349, 0.0005], ["Si", 0.8316, 0.6663, 0.9997], ["Si", 0.8365, 0.171, 0.9981], ["C", 0.1699, 0.6687, 0.0139], ["C", 0.3341, 0.0001, 0.0131], ["C", 0.1682, 0.167, 0.0134], ["C", 0.3344, 0.4999, 0.0136], ["C", 0.5025, 0.8345, 0.0132], ["C", 0.5016, 0.3343, 0.014], ["C", 0.6665, 0.6675, 0.0137], ["C", 0.836, 0.003, 0.0122], ["C", 0.6684, 0.1669, 0.0126], ["C", 0.8351, 0.501, 0.0138], ["C", 0.0, 0.833, 0.0138], ["C", 0.0024, 0.3352, 0.0131], ["Si", 0.1673, 0.6671, 0.0557], ["Si", 0.3333, 0.9998, 0.0553], ["Si", 0.1667, 0.1666, 0.0554], ["Si", 0.3334, 0.4999, 0.0555], ["Si", 0.5005, 0.8335, 0.0552], ["Si", 0.5002, 0.3336, 0.0557], ["Si", 0.6663, 0.6668, 0.0554], ["Si", 0.8336, 0.0006, 0.0549], ["Si", 0.6672, 0.1663, 0.0551], ["Si", 0.8335, 0.5001, 0.0555], ["Si", 0.9999, 0.8333, 0.0556], ["Si", 0.0002, 0.3333, 0.0552], ["C", 0.1667, 0.5, 0.0695], ["C", 0.3333, 0.8333, 0.0695], ["C", 0.1667, 1.0, 0.0695], ["C", 0.3333, 0.3333, 0.0695], ["C", 0.5, 0.6667, 0.0695], ["C", 0.5, 0.1667, 0.0695], ["C", 0.6667, 0.5, 0.0695], ["C", 0.8333, 0.8333, 0.0695], ["C", 0.6667, 1.0, 0.0695], ["C", 0.8333, 0.3333, 0.0695], ["C", 0.0, 0.6667, 0.0695], ["C", 0.0, 0.1667, 0.0695], ["Si", 0.1667, 0.5, 0.1114], ["Si", 0.3333, 0.8333, 0.1114], ["Si", 0.1667, 1.0, 0.1114], ["Si", 0.3333, 0.3333, 0.1114], ["Si", 0.5, 0.6667, 0.1114], ["Si", 0.5, 0.1667, 0.1114], ["Si", 0.6667, 0.5, 0.1114], ["Si", 0.8333, 0.8333, 0.1114], ["Si", 0.6667, 1.0, 0.1114], ["Si", 0.8333, 0.3333, 0.1114], ["Si", 0.0, 0.6667, 0.1114], ["Si", 0.0, 0.1667, 0.1114], ["C", 0.1667, 0.6667, 0.1253], ["C", 0.3333, 0.0, 0.1253], ["C", 0.1667, 0.1667, 0.1253], ["C", 0.3333, 0.5, 0.1253], ["C", 0.5, 0.8333, 0.1253], ["C", 0.5, 0.3333, 0.1253], ["C", 0.6667, 0.6667, 0.1253], ["C", 0.8333, 0.0, 0.1253], ["C", 0.6667, 0.1667, 0.1253], ["C", 0.8333, 0.5, 0.1253], ["C", 0.0, 0.8333, 0.1253], ["C", 0.0, 0.3333, 0.1253], ["Si", 0.1667, 0.6667, 0.167], ["Si", 0.3333, 0.0, 0.167], ["Si", 0.1667, 0.1667, 0.167], ["Si", 0.3333, 0.5, 0.167], ["Si", 0.5, 0.8333, 0.167], ["Si", 0.5, 0.3333, 0.167], ["Si", 0.6667, 0.6667, 0.167], ["Si", 0.8333, 0.0, 0.167], ["Si", 0.6667, 0.1667, 0.167], ["Si", 0.8333, 0.5, 0.167], ["Si", 0.0, 0.8333, 0.167], ["Si", 0.0, 0.3333, 0.167], ["C", 1.0, 0.5, 0.1808], ["C", 0.1667, 0.8333, 0.1808], ["C", 0.0, 0.0, 0.1808], ["C", 0.1667, 0.3333, 0.1808], ["C", 0.3333, 0.6667, 0.1808], ["C", 0.3333, 0.1667, 0.1808], ["C", 0.5, 0.5, 0.1808], ["C", 0.6667, 0.8333, 0.1808], ["C", 0.5, 1.0, 0.1808], ["C", 0.6667, 0.3333, 0.1808], ["C", 0.8333, 0.6667, 0.1808], ["C", 0.8333, 0.1667, 0.1808], ["Si", 1.0, 0.5, 0.2227], ["Si", 0.1667, 0.8333, 0.2227], ["Si", 0.0, 0.0, 0.2227], ["Si", 0.1667, 0.3333, 0.2227], ["Si", 0.3333, 0.6667, 0.2227], ["Si", 0.3333, 0.1667, 0.2227], ["Si", 0.5, 0.5, 0.2227], ["Si", 0.6667, 0.8333, 0.2227], ["Si", 0.5, 1.0, 0.2227], ["Si", 0.6667, 0.3333, 0.2227], ["Si", 0.8333, 0.6667, 0.2227], ["Si", 0.8333, 0.1667, 0.2227], ["C", 0.1667, 0.6667, 0.2366], ["C", 0.3333, 0.0, 0.2366], ["C", 0.1667, 0.1667, 0.2366], ["C", 0.3333, 0.5, 0.2366], ["C", 0.5, 0.8333, 0.2366], ["C", 0.5, 0.3333, 0.2366], ["C", 0.6667, 0.6667, 0.2366], ["C", 0.8333, 0.0, 0.2366], ["C", 0.6667, 0.1667, 0.2366], ["C", 0.8333, 0.5, 0.2366], ["C", 0.0, 0.8333, 0.2366], ["C", 0.0, 0.3333, 0.2366], ["H", 0.1667, 0.6667, 0.2603], ["H", 0.3333, 0.0, 0.2603], ["H", 0.1667, 0.1667, 0.2603], ["H", 0.3333, 0.5, 0.2603], ["H", 0.5, 0.8333, 0.2603], ["H", 0.5, 0.3333, 0.2603], ["H", 0.6667, 0.6667, 0.2603], ["H", 0.8333, 0.0, 0.2603], ["H", 0.6667, 0.1667, 0.2603], ["H", 0.8333, 0.5, 0.2603], ["H", 0.0, 0.8333, 0.2603], ["H", 0.0, 0.3333, 0.2603], ["O", 0.022, 0.6159, 0.7258], ["O", 0.8501, 0.188, 0.9608], ["Ho", 0.9667, 0.8065, 0.9317], ["Ho", 0.175, 0.2768, 0.7363], ["Ho", 0.6277, 0.9309, 0.737], ["O", 0.9094, 0.2142, 0.8532], ["O", 0.1832, 0.4699, 0.7014], ["Ho", 0.0201, 0.8175, 0.7392], ["O", 0.3281, 0.6928, 0.6421], ["O", 0.6685, 0.3389, 0.9639], ["O", 0.8769, 0.4097, 0.7883], ["O", 0.9593, 0.9891, 0.899], ["O", 0.7929, 0.157, 0.7526], ["O", 0.4227, 0.9172, 0.7547], ["O", 0.7144, 0.9759, 0.6942], ["O", 0.3228, 0.1599, 0.6456], ["Ho", 0.6889, 0.1451, 0.6716], ["O", 0.1678, 0.3255, 0.9629], ["O", 0.8766, 0.5877, 0.9091], ["O", 0.5409, 0.5044, 0.7936], ["Ho", 0.3354, 0.0039, 0.9372], ["O", 0.0465, 0.4146, 0.9074], ["O", 0.9117, 0.7275, 0.7825], ["Ho", 0.5475, 0.5285, 0.7421], ["O", 0.4262, 0.9714, 0.855], ["O", 0.3525, 0.1642, 0.9005], ["O", 0.4969, 0.7379, 0.8172], ["Zr", 0.0697, 0.4436, 0.8638], ["O", 0.6707, 0.951, 0.8697], ["O", 0.6325, 0.3687, 0.7476], ["Ho", 0.4043, 0.9473, 0.8019], ["Zr", 0.8712, 0.0083, 0.8605], ["O", 0.2244, 0.9211, 0.7076], ["Ho", 0.5044, 0.3348, 0.6732], ["Zr", 0.7475, 0.518, 0.8729], ["Ho", 0.0249, 0.6387, 0.8104], ["Ho", 0.8374, 0.3831, 0.74], ["O", 0.1805, 0.655, 0.8521], ["O", 0.0119, 0.5152, 0.964], ["O", 0.5748, 0.3385, 0.8465], ["O", 0.2546, 0.4397, 0.8488], ["O", 0.5056, 0.1293, 0.6954], ["O", 0.6257, 0.7985, 0.6403], ["O", 0.184, 0.3616, 0.6425], ["Ho", 0.8396, 0.3739, 0.9339], ["O", 0.1709, 0.8353, 0.9074], ["O", 0.8919, 0.4681, 0.8503], ["Ho", 0.8751, 0.2031, 0.7968], ["O", 0.4819, 0.4794, 0.6419], ["O", 0.1589, 0.8271, 0.9631], ["O", 0.0089, 0.4965, 0.643], ["Ho", 0.1799, 0.6445, 0.9306], ["O", 0.6676, 0.8318, 0.9624], ["Ho", 0.1291, 0.029, 0.6763], ["Ho", 0.7187, 0.737, 0.8026], ["O", 0.9444, 0.8148, 0.696], ["O", 0.4144, 0.7613, 0.7029], ["O", 0.1132, 0.267, 0.7858], ["Ho", 0.5141, 0.3421, 0.9326], ["O", 0.3947, 0.1415, 0.7876], ["Zr", 0.0304, 0.3246, 0.6728], ["O", 0.4951, 0.9969, 0.9624], ["O", 0.3682, 0.2935, 0.7155], ["O", 0.3356, 0.5096, 0.7516], ["Ho", 0.65, 0.1605, 0.8604], ["O", 0.6417, 0.1372, 0.8122], ["O", 0.2079, 0.6446, 0.7863], ["O", 0.8252, 0.6585, 0.6438], ["O", 0.4969, 0.494, 0.9634], ["O", 0.8294, 0.6683, 0.9641], ["Ho", 0.2191, 0.9512, 0.865], ["O", 0.5153, 0.0057, 0.6408], ["O", 0.0559, 0.1731, 0.6952], ["O", 0.5471, 0.4969, 0.8971], ["Ho", 0.3844, 0.1061, 0.7367], ["O", 0.8644, 0.1837, 0.6414], ["Ho", 0.5136, 0.6671, 0.936], ["Ho", 0.9691, 0.6314, 0.6729], ["O", 0.5874, 0.5881, 0.6949], ["O", 0.3702, 0.6847, 0.9048], ["Ho", 0.0116, 0.1653, 0.9364], ["Ho", 0.3255, 0.525, 0.8004], ["Ho", 0.2501, 0.6571, 0.7374], ["O", 0.3379, 0.6627, 0.9636], ["O", 0.9699, 0.9759, 0.6432], ["Ho", 0.3895, 0.5803, 0.6724], ["O", 0.8874, 0.9834, 0.8158], ["O", 0.3444, 0.1741, 0.9635], ["O", 0.0069, 0.9972, 0.9627], ["O", 0.1767, 0.8855, 0.8171], ["Ho", 0.3757, 0.3228, 0.8651], ["Ho", 0.3559, 0.886, 0.6735], ["Ho", 0.4282, 0.7657, 0.8609], ["O", 0.6722, 0.2967, 0.9002], ["Ho", 0.6084, 0.3295, 0.7975], ["O", 0.6609, 0.3216, 0.6438], ["Ho", 0.1333, 0.0656, 0.8003], ["Ho", 0.7578, 0.8095, 0.675], ["O", 0.1483, 0.0537, 0.7507], ["O", 0.1935, 0.1268, 0.8465], ["O", 0.8656, 0.3474, 0.6928], ["O", 0.1519, 0.8255, 0.6457], ["O", 0.6697, 0.7663, 0.755], ["O", 0.7878, 0.6899, 0.8484]]}, "definitions": "The barrier for holes is the channel's valence edge less the insulator's, and that for electrons is the insulator's conduction edge less the channel's. By our own rule, the glass's valence edge passes over one filled level for every 20 anions, which in oxides usually puts it 0.2 to 0.7 eV under the highest, and with nitrogen can put it further. Its conduction edge passes over up to as many empty levels that are spread over fewer than ten atoms.", "run_times": ["r²SCAN and HSE06 on the channel's crystal in our DFT code (8 atoms): 8 s on 16 vCPUs (Intel Xeon).", "melt, quench and vibrations of the glass with PET-MAD, 6 runs (97 atoms): 1,484 to 1,736 s each on 4 vCPUs (AMD EPYC).", "r²SCAN relaxation of the glass in our DFT code, 6 runs (97 atoms): 338 to 643 s each on 16 vCPUs (AMD EPYC, Intel Xeon).", "levels of the glass in our DFT code, once with HSE06 and twice with dielectric-dependent PBE0, 6 runs (97 atoms): 226 to 425 s each on 16 vCPUs (AMD EPYC, Intel Xeon).", "melt and quench of the insulator on the channel with PET-MAD, 10 runs (272 atoms): 671 to 1,407 s each on 16 vCPUs (AMD EPYC, Intel Xeon).", "r²SCAN relaxation of the stack in our DFT code, 10 runs (368 atoms): 283 to 632 s each on 16 vCPUs (AMD EPYC, Intel Xeon)."]}